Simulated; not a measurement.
{"material": "amorphous SiO₂/largely crystalline HfO₂ with an oxide layer of 75% V and 25% Ti", "family": "dipole layers between amorphous silica and largely crystalline hafnia", "design": {"dopant": "V", "codopant": "Ti", "share": 25}, "added_cations_1e14_per_cm2": {"Ti": 1.81, "V": 5.44}, "method": "Learned potentials made this structure. NEP89 quenched the two films, and PET-MAD relaxed them, and then, with every mass set to 25 u, melted the middle of the stack at 5000 K, held it at 3200 K for 4.5 ps, cooled it to 1400 K in 9 ps and then to 100 K, and relaxed it. r²SCAN at 500 eV (PAW, Γ point, dipole correction) then relaxed it for up to 12 steps, towards 0.12 eV/Å. Atoms tagged 0 stayed where the potentials put them, and those tagged 2 moved as one body. The undoped stacks' and crystalline oxides' values were calculated beforehand in the DFT code, with the same PAW files. A threshold shift is the vacuum step of a blank, which is the same stack with a layer of HfO₂, less this stack's.", "check_against_measurements": "This method missed its check: for six elements, differences between mean shifts were 0.32 V off, where 0.25 was allowed and predicting no change gives 0.44. That supports a large change's direction, and not its size. The other quantities are unchecked. Measured with Ti alone, in other stacks: about +0.25 V for 1 nm of its oxide (Maeng et al., Applied Physics Letters 96, 082905, 2010). No measured shift was compared for V.", "limits": "There is no silicon channel, gate metal or fixed charge, and the layer was put at the interface by hand. The potentials have no explicit long-range electrostatics. PET-MAD's energies favour large dipoles more than r²SCAN's do, so it probably exaggerates differences between layers. The slab's free faces can set its gap. The melt's height is fixed by an assumed volume for each oxide, which the added thickness mostly repeats.", "note": "This is one small glass. Its step scatters from glass to glass by 0.6 to 1.2 V, depending on the layer, so only the mean of many is a prediction. A state's shares are as the DFT code divides it among the atoms, and another division would give other shares.", "zero_of_the_shifts": "The blank only adds HfO₂ to HfO₂, which should shift nothing, yet its vacuum step lies 0.26 ± 0.05 V from that of the stack with no layer, for an unknown cause. So the zero of these shifts is unsure by about that much, and those from the blank were mostly more negative than the measured ones. This layer's mean shift is negative from the blank and positive from the stack with no layer, so the calculation doesn't show which way it moves a threshold.", "threshold_shift_of_all_cells_V": {"mean": -0.222, "standard_error": 0.061, "cells": 125, "mean_from_the_stack_with_no_layer": 0.061}, "r2SCAN": {"vacuum_step_hafnia_less_silica_eV": -0.995, "slab_gap_eV": 1.91, "highest_filled_state_shares": {"O": 0.94, "Si": 0.0, "Hf": 0.05, "V": 0.01, "Ti": 0.0}, "lowest_empty_state_shares": {"O": 0.25, "Si": 0.01, "Hf": 0.01, "V": 0.73, "Ti": 0.0}, "threshold_shift_V": 0.261, "largest_force_left_eV_per_angstrom": 0.074, "dopants": {"Ti": {"effective_coordination_number": 3.76, "oxygen_bond_angstrom": 1.843, "share_of_its_oxygens_on_Si": 0.38, "share_of_its_oxygens_on_Hf": 0.5}, "V": {"effective_coordination_number": 3.91, "oxygen_bond_angstrom": 1.742, "share_of_its_oxygens_on_Si": 0.15, "share_of_its_oxygens_on_Hf": 0.7}}, "Si_O_Si_bridges": 43, "oxygens_on_one_Si": 10, "O_O_bonds": 0}, "structure_from_the_learned_potentials": {"cell_angstrom": [10.5, 10.5, 30.0], "elements": "O O Si O O O O O O O Si O O O Si Si O O Si Si O O Si Si O O Si O Si Si O Si Si Si Si Si O Si Si O Si O Si O O O O O Si O O O O O O Si O O O O O O O Si O O Si O O O O O O Hf Hf Hf O O O Hf O O O O O Hf O O O Hf Hf Hf O O O Hf O O O O O Hf O O O O O O O Hf O O O O Hf O Hf O O Hf Hf O O O Hf O O O O O Hf O Hf Hf Hf Hf O Hf O O O Hf O Hf O O O O O V Ti O O O O O Ti O O O V V O O V O V V O O O", "tags": "101000101101001011110110100000111000111111111010111100001000001000010111221122212111221111121222212112122121221211111212211122222221111211122221111111111111111111111111111", "positions_angstrom": [[8.684, 8.909, 10.149], [10.096, 2.97, 6.209], [1.388, 9.653, 11.326], [10.276, 7.886, 8.332], [8.275, 9.634, 7.689], [0.673, 5.413, 7.451], [8.335, 4.599, 10.596], [6.567, 9.819, 5.544], [0.848, 6.221, 9.862], [1.122, 0.474, 12.19], [7.968, 6.648, 6.558], [6.125, 6.062, 13.638], [10.433, 0.871, 7.754], [6.603, 4.826, 8.55], [6.194, 6.84, 12.212], [10.237, 1.318, 6.199], [4.844, 7.156, 15.793], [6.923, 0.109, 11.078], [7.202, 1.747, 11.138], [1.391, 6.747, 11.281], [8.426, 7.992, 5.702], [3.512, 1.604, 11.215], [5.875, 6.01, 15.227], [3.906, 7.888, 8.108], [0.746, 8.186, 11.706], [9.047, 0.356, 5.575], [1.273, 0.52, 8.585], [5.052, 3.951, 6.728], [8.095, 9.594, 6.076], [8.754, 8.41, 8.641], [6.312, 2.978, 10.489], [3.866, 8.231, 11.076], [3.17, 2.492, 9.91], [2.573, 0.771, 6.045], [4.541, 2.48, 7.179], [5.128, 10.182, 6.209], [2.971, 6.907, 11.052], [8.645, 10.219, 14.238], [7.918, 9.33, 11.497], [7.436, 7.871, 12.06], [6.773, 4.541, 10.148], [5.011, 7.932, 12.136], [1.567, 4.016, 11.697], [2.715, 3.949, 10.516], [2.057, 3.058, 12.912], [2.347, 10.496, 7.48], [5.086, 4.757, 15.92], [4.578, 6.407, 7.959], [9.387, 3.425, 10.189], [0.19, 3.458, 11.094], [6.067, 5.706, 11.05], [8.68, 1.981, 10.514], [7.896, 7.128, 8.127], [5.435, 1.147, 6.891], [3.135, 2.264, 6.383], [9.962, 4.317, 7.171], [4.298, 8.514, 9.551], [4.354, 2.448, 8.786], [2.32, 7.533, 7.869], [6.473, 6.124, 6.201], [8.878, 5.3, 6.448], [1.109, 0.936, 5.364], [2.993, 9.468, 11.615], [0.96, 6.769, 8.345], [9.624, 3.639, 8.618], [4.681, 8.892, 7.094], [5.628, 5.337, 7.352], [1.827, 1.896, 9.211], [3.78, 10.468, 5.285], [1.789, 0.858, 17.164], [9.322, 1.107, 14.666], [1.076, 9.924, 9.754], [5.882, 5.713, 22.704], [7.137, 2.211, 24.286], [0.195, 1.59, 16.014], [6.043, 2.067, 20.567], [8.606, 5.716, 22.891], [5.883, 2.212, 22.704], [5.845, 0.463, 24.66], [6.405, 9.267, 20.568], [5.844, 7.468, 24.66], [10.262, 0.374, 20.975], [1.638, 5.899, 16.298], [1.246, 5.5, 12.294], [0.59, 3.964, 24.652], [9.722, 7.464, 23.179], [3.288, 7.913, 17.628], [1.658, 0.973, 14.67], [7.608, 2.087, 18.927], [4.878, 2.769, 16.826], [3.394, 3.788, 19.562], [7.139, 9.21, 24.286], [7.804, 9.268, 19.071], [3.358, 2.214, 22.9], [5.886, 9.209, 22.702], [9.72, 3.964, 23.178], [0.591, 0.463, 24.653], [7.124, 7.395, 20.917], [8.607, 9.213, 22.892], [7.25, 4.139, 20.389], [4.626, 7.464, 21.103], [4.47, 7.466, 23.19], [0.827, 5.094, 18.689], [8.287, 7.462, 24.709], [3.032, 3.964, 24.712], [4.04, 5.911, 19.12], [5.844, 3.966, 24.661], [1.879, 4.198, 20.913], [8.285, 3.964, 24.704], [1.882, 9.213, 24.285], [9.787, 3.977, 20.923], [0.59, 7.464, 24.653], [6.276, 2.328, 15.338], [3.315, 3.993, 17.554], [5.988, 5.899, 20.534], [8.775, 4.584, 18.164], [0.835, 2.335, 20.622], [0.633, 5.708, 22.696], [3.452, 9.61, 15.497], [1.884, 5.712, 24.284], [7.139, 5.714, 24.285], [10.431, 9.204, 19.078], [5.066, 2.692, 18.876], [2.458, 2.037, 19.688], [9.72, 0.465, 23.18], [3.355, 9.216, 22.9], [3.031, 0.464, 24.715], [3.356, 5.715, 22.898], [0.63, 2.212, 22.698], [8.286, 0.462, 24.707], [4.471, 0.465, 23.191], [0.942, 8.821, 16.504], [4.824, 9.095, 16.907], [3.436, 8.032, 19.626], [8.913, 0.361, 19.341], [4.472, 3.966, 23.188], [2.219, 9.592, 20.347], [3.505, 5.936, 16.996], [3.455, 2.358, 15.569], [0.632, 9.209, 22.698], [8.603, 2.213, 22.891], [1.884, 2.213, 24.284], [3.03, 7.464, 24.713], [0.52, 5.703, 20.605], [4.934, 0.488, 21.041], [6.832, 8.556, 16.787], [6.671, 6.418, 18.515], [0.066, 3.53, 16.313], [7.355, 6.12, 15.922], [6.129, 1.317, 14.013], [0.174, 5.186, 17.068], [9.594, 0.226, 17.231], [6.989, 10.312, 14.382], [10.0, 7.481, 21.103], [9.402, 7.207, 17.354], [10.016, 2.264, 19.116], [2.629, 1.36, 12.828], [4.773, 3.958, 21.074], [4.668, 0.662, 16.972], [5.073, 9.133, 18.983], [0.659, 8.962, 20.587], [9.936, 8.97, 16.853], [9.182, 9.03, 15.226], [7.058, 2.065, 12.743], [7.58, 7.155, 17.334], [8.895, 9.889, 12.664], [2.944, 0.706, 15.946], [8.579, 3.516, 19.387], [1.668, 7.288, 20.19], [4.536, 1.019, 13.581], [7.484, 0.545, 20.855]]}, "structure_after_r2SCAN": {"cell_angstrom": [10.5, 10.5, 30.0], "elements": "O O Si O O O O O O O Si O O O Si Si O O Si Si O O Si Si O O Si O Si Si O Si Si Si Si Si O Si Si O Si O Si O O O O O Si O O O O O O Si O O O O O O O Si O O Si O O O O O O Hf Hf Hf O O O Hf O O O O O Hf O O O Hf Hf Hf O O O Hf O O O O O Hf O O O O O O O Hf O O O O Hf O Hf O O Hf Hf O O O Hf O O O O O Hf O Hf Hf Hf Hf O Hf O O O Hf O Hf O O O O O V Ti O O O O O Ti O O O V V O O V O V V O O O", "tags": "101000101101001011110110100000111000111111111010111100001000001000010111221122212111221111121222212112122121221211111212211122222221111211122221111111111111111111111111111", "positions_angstrom": [[8.698, 8.941, 10.142], [10.096, 2.97, 6.209], [1.427, 9.671, 11.34], [10.276, 7.886, 8.332], [8.275, 9.634, 7.689], [0.673, 5.413, 7.451], [8.361, 4.618, 10.591], [6.567, 9.819, 5.544], [0.877, 6.24, 9.869], [1.181, 0.48, 12.229], [7.968, 6.648, 6.558], [6.239, 6.104, 13.612], [10.433, 0.871, 7.754], [6.603, 4.826, 8.55], [6.267, 6.891, 12.196], [10.237, 1.318, 6.199], [5.139, 7.302, 15.795], [6.958, 0.15, 11.106], [7.24, 1.784, 11.135], [1.414, 6.764, 11.292], [8.426, 7.992, 5.702], [3.554, 1.608, 11.204], [6.109, 6.121, 15.215], [3.906, 7.888, 8.108], [0.783, 8.205, 11.726], [9.047, 0.356, 5.575], [1.273, 0.52, 8.585], [5.052, 3.951, 6.728], [8.095, 9.594, 6.076], [8.754, 8.41, 8.641], [6.335, 3.009, 10.501], [3.899, 8.235, 11.077], [3.176, 2.489, 9.907], [2.573, 0.771, 6.045], [4.541, 2.48, 7.179], [5.128, 10.182, 6.209], [2.996, 6.917, 11.075], [8.827, 10.367, 14.236], [7.98, 9.39, 11.511], [7.493, 7.941, 12.083], [6.798, 4.565, 10.147], [5.06, 7.955, 12.121], [1.595, 4.031, 11.69], [2.736, 3.955, 10.505], [2.085, 3.074, 12.902], [2.347, 10.496, 7.48], [5.338, 4.899, 15.966], [4.578, 6.407, 7.959], [9.409, 3.442, 10.189], [0.215, 3.486, 11.083], [6.126, 5.764, 11.028], [8.711, 1.998, 10.499], [7.896, 7.128, 8.127], [5.435, 1.147, 6.891], [3.135, 2.264, 6.383], [9.962, 4.317, 7.171], [4.308, 8.51, 9.546], [4.354, 2.448, 8.786], [2.32, 7.533, 7.869], [6.473, 6.124, 6.201], [8.878, 5.3, 6.448], [1.109, 0.936, 5.364], [3.033, 9.479, 11.607], [0.96, 6.769, 8.345], [9.624, 3.639, 8.618], [4.681, 8.892, 7.094], [5.628, 5.337, 7.352], [1.83, 1.896, 9.215], [3.78, 10.468, 5.285], [2.043, 0.986, 17.153], [9.559, 1.239, 14.637], [1.092, 9.938, 9.77], [6.368, 5.91, 22.719], [7.623, 2.408, 24.301], [0.457, 1.734, 15.983], [6.491, 2.247, 20.576], [9.091, 5.912, 22.906], [6.368, 2.409, 22.718], [6.331, 0.659, 24.675], [6.838, 9.439, 20.552], [6.329, 7.665, 24.675], [10.714, 0.558, 20.987], [1.975, 6.055, 16.266], [1.272, 5.51, 12.296], [1.076, 4.161, 24.667], [10.207, 7.66, 23.194], [3.625, 8.083, 17.662], [1.898, 1.053, 14.663], [8.032, 2.26, 18.956], [5.111, 2.919, 16.854], [3.843, 3.966, 19.62], [7.625, 9.407, 24.301], [8.209, 9.481, 19.048], [3.843, 2.411, 22.915], [6.371, 9.405, 22.717], [10.205, 4.16, 23.193], [1.077, 0.66, 24.668], [7.592, 7.571, 20.876], [9.093, 9.409, 22.907], [7.709, 4.336, 20.403], [5.105, 7.675, 21.108], [4.955, 7.663, 23.205], [1.096, 5.396, 18.662], [8.772, 7.658, 24.724], [3.517, 4.16, 24.727], [4.429, 6.082, 19.14], [6.329, 4.163, 24.676], [2.288, 4.414, 20.858], [8.77, 4.16, 24.719], [2.368, 9.409, 24.3], [10.222, 4.157, 20.921], [1.075, 7.66, 24.668], [6.462, 2.5, 15.318], [3.603, 4.156, 17.626], [6.45, 6.082, 20.544], [9.118, 4.716, 18.108], [1.258, 2.52, 20.624], [1.119, 5.904, 22.711], [3.753, 9.746, 15.507], [2.369, 5.908, 24.299], [7.624, 5.91, 24.3], [10.845, 9.392, 19.094], [5.489, 2.857, 18.872], [2.897, 2.21, 19.738], [10.206, 0.661, 23.195], [3.84, 9.413, 22.915], [3.516, 0.661, 24.73], [3.841, 5.912, 22.913], [1.116, 2.408, 22.713], [8.772, 0.659, 24.722], [4.957, 0.661, 23.206], [1.182, 9.004, 16.441], [5.141, 9.246, 16.91], [3.864, 8.208, 19.657], [9.33, 0.547, 19.366], [4.957, 4.163, 23.204], [2.662, 9.769, 20.334], [3.813, 6.098, 17.04], [3.651, 2.523, 15.622], [1.118, 9.406, 22.713], [9.089, 2.41, 22.906], [2.37, 2.41, 24.299], [3.515, 7.66, 24.728], [0.922, 5.91, 20.61], [5.385, 0.682, 21.041], [7.156, 8.636, 16.822], [7.05, 6.503, 18.505], [0.395, 3.676, 16.298], [7.622, 6.221, 15.832], [6.266, 1.442, 14.04], [0.5, 5.361, 17.014], [9.893, 0.398, 17.222], [7.17, 10.47, 14.451], [10.432, 7.707, 21.109], [9.712, 7.334, 17.295], [10.449, 2.453, 19.102], [2.698, 1.386, 12.837], [5.249, 4.132, 21.095], [4.932, 0.817, 16.963], [5.479, 9.305, 18.963], [1.09, 9.155, 20.593], [10.184, 9.131, 16.84], [9.401, 9.199, 15.227], [7.174, 2.143, 12.736], [7.906, 7.209, 17.266], [8.974, 9.967, 12.658], [3.217, 0.839, 15.955], [9.005, 3.695, 19.378], [2.117, 7.463, 20.266], [4.66, 1.158, 13.618], [7.931, 0.715, 20.884]]}, "run_times": ["melt and quench of 2 cells with the learned potential PET-MAD, 64 runs (171 atoms): 2,806 to 5,474 s each on 4 vCPUs (AMD EPYC, Intel Xeon).", "r²SCAN relaxation, 127 runs (171 atoms): 115 to 875 s each on 16 vCPUs (AMD EPYC, Intel Xeon).", "HSE06 single point, 4 runs (171 atoms): 516 to 1,240 s each on 16 vCPUs (AMD EPYC, Intel Xeon)."]}